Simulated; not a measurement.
{"formula": "Y2NiRhGa4", "space_group": "Amm2", "property": "orbital make-up of the electronic states", "method": {"name": "r²SCAN, with Löwdin's projections of the states", "program": "our DFT code", "known_error": "In our tests on 61 crystals, our DFT code and VASP agreed within 0.05 eV on a centre and 1 point on a share nine times in ten, but another choice of orbitals often changes a share by 10 to 60% of itself, and typically moves a centre by 0.1 eV, or by 0.3 for an early metal's d and 0.7 for a metal's p."}, "notes": ["Our DFT code projects the states on free atoms' orbitals, made orthogonal by Löwdin's method, and our own script averages over energy, so counts and shares are approximate.", "A shell's centre is the mean energy of the middle 80% of its filled states, over all its element's atoms, and its marks are the means around their 10% and 90% points. Its count includes its share of the bonds, so a formally empty shell has one too.", "Energies are from the Fermi level, and states are counted down to −12 eV, or −17 for Y 4d, Ga 4s and Ga 4p. A shell may have gaps between its marks, so its centre is a mean and needn't be a level. Weight in a distant band can pull a mark far out, and the centre too.", "Densities of states are of both spins, and are converged to about 5%, except beside narrow peaks and in dips. Those at the Fermi level are averaged over about 0.1 eV, so beside a steep edge they take in its tail.", "The rest of the states lies in shells that aren't named, such as most elements' outer s, or in no orbital, as between the atoms. Most metals' empty p shells aren't projected on, so their neighbours' counts and shares take in part of that weight.", "The d shell of Y is wide enough to take in part of the neighbours' states, so its weight in the filled states and at the Fermi level can be too high."], "structure": {"cell": {"a": 6.724, "b": 4.152, "c": 10.139}, "sites": [["Y", "2a", 0, 0, 0], ["Y", "2b", 0.5, 0, 0.1453], ["Ni", "2a", 0, 0, 0.2825], ["Rh", "2b", 0.5, 0, 0.8626], ["Ga", "4c", 0.1882, 0, 0.7154], ["Ga", "4c", 0.2977, 0, 0.4273]], "relaxed_in": "r²SCAN", "starting_structure": "a calculated one from the Open Quantum Materials Database"}, "values": {"filled_shells": {"Y 4d": {"electrons_per_atom": 2.1, "centre_eV": -2.49, "lower_mark_eV": -6.8, "upper_mark_eV": -0.3}, "Ni 3d": {"electrons_per_atom": 8.8, "centre_eV": -1.85, "lower_mark_eV": -2.9, "upper_mark_eV": -0.9}, "Rh 4d": {"electrons_per_atom": 8.4, "centre_eV": -2.62, "lower_mark_eV": -4.3, "upper_mark_eV": -1.1}, "Ga 4s": {"electrons_per_atom": 1.1, "centre_eV": -6.64, "lower_mark_eV": -8.9, "upper_mark_eV": -2.5}, "Ga 4p": {"electrons_per_atom": 2.2, "centre_eV": -2.87, "lower_mark_eV": -6.9, "upper_mark_eV": -0.5}}, "states_at_the_fermi_level_per_eV_per_atom": 0.51, "mean_states_per_eV_per_atom_in_ranges_from_the_fermi_level": {"−1.5 to 0 eV": 0.7, "−0.3 to 0 eV": 0.63, "0 to 0.3 eV": 0.44, "0 to 1.5 eV": 0.34}, "shares_at_the_fermi_level_percent": {"Ga 4p": 36, "Y 4d": 34, "Ni 3d": 10, "Rh 4d": 10, "Ga 4s": 4, "the rest": 6}, "states_at_the_fermi_level_per_eV_per_atom_of_its_element": {"Y 4d": 0.71, "Ni 3d": 0.43, "Rh 4d": 0.4, "Ga 4s": 0.038, "Ga 4p": 0.37}}, "ground_state": {"method": "r²SCAN", "program": "our DFT code", "energy_above_hull_meV_per_atom": 18, "magnetic_order": "none"}, "notes_on_the_results": {"notes": ["Within 1.5 eV of the Fermi level the density of states, per eV and atom and averaged over about 0.1 eV, is highest (1.02) at the lower end of that range. Within 1.5 eV of the Fermi level it is lowest (0.25) at +0.85 eV."]}, "run_times": {"this_property": ["Our DFT code, r²SCAN single point with density of states (8 atoms, 486 k-points, 2,890-point k-mesh for the density of states): 91 s on 16 vCPUs (Intel Xeon)."]}}